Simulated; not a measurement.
{"formula": "C20H10Cl2N2O2", "space_group": "P-1", "property": "effective masses", "method": {"name": "r²SCAN+rVV10 without spin–orbit coupling or phonons, as the bare bands' conductivity masses, averaged over each edge's carriers at 300 K", "program": "The DFT code and BoltzTraP2 26.3.1"}, "notes": ["A carrier's mass is the harmonic mean over directions.", "The distance to the next band is the least at one k-point, among the states within 0.1 eV of the edge.", "Coordinates of k are in the reciprocal axes of the conventional cell."], "caution": "Some of these results are doubtful; see the notes after them.", "structure": {"cell": {"a": 3.743, "b": 5.739, "c": 16.68, "alpha": 95.91, "beta": 95.17, "gamma": 89.54}, "sites": [["C", "2i", 0.0031, 0.2528, 0.2167], ["C", "2i", 0.0297, 0.8611, 0.714], ["C", "2i", 0.0592, 0.121, 0.4338], ["C", "2i", 0.1275, 0.2435, 0.3642], ["C", "2i", 0.1284, 0.0955, 0.5778], ["C", "2i", 0.1354, 0.8475, 0.8577], ["C", "2i", 0.1836, 0.214, 0.5114], ["C", "2i", 0.211, 0.0784, 0.7212], ["C", "2i", 0.3062, 0.0664, 0.8661], ["C", "2i", 0.343, 0.1799, 0.7986], ["H", "2i", 0.14, 0.4198, 0.2237], ["H", "2i", 0.3278, 0.3786, 0.5201], ["H", "2i", 0.3967, 0.3407, 0.6592], ["H", "2i", 0.4099, 0.1444, 0.9254], ["H", "2i", 0.4756, 0.3488, 0.8051], ["O", "2i", 0.3131, 0.4245, 0.3716], ["N", "2i", 0.2558, 0.1873, 0.6542], ["Cl", "2i", 0.0918, 0.7038, 0.943]], "relaxed_in": "r²SCAN+rVV10", "starting_structure": "a measured one from the Crystallography Open Database"}, "values": {"electron_mass_mₑ": 2.9, "electron_masses_by_direction_mₑ": {"at 3° from b": 1.4, "at 4° from a": 3.7, "normal to the ab plane": 25}, "electron_density_of_states_mass_mₑ": 2.7, "effective_density_of_conduction_states_at_300_K_per_cm3": 1.1e+20, "conduction_bottom_at": "zone-boundary point k = (0.5, −0.5, 0)", "distance_to_the_next_conduction_band_eV": 0.97, "hole_mass_mₑ": 7.9, "hole_masses_by_direction_mₑ": {"at 27° from b": 4.6, "at 13° from [1−1−1]": 11, "at 11° from the normal to the bc plane": 13}, "hole_density_of_states_mass_mₑ": 7.8, "effective_density_of_valence_states_at_300_K_per_cm3": 5.4e+20, "valence_top_at": "near k = (0.29, 0.43, −0.47)", "distance_to_the_next_valence_band_eV": 0.77}, "ground_state": {"method": "r²SCAN+rVV10", "program": "dft", "energy_above_hull_meV_per_atom": 247, "magnetic_order": "none"}, "notes_on_the_results": {"notes": ["The remaining notes are on the crystal's structure and ground state.", "In our tests on crystals of molecules, so narrow a gap in r²SCAN+rVV10 was typically 25 to 40% narrower than HSE06's, which may itself be too narrow."], "on_the_method": {"known_error": "We have no test on crystals of molecules or on bands as narrow as its holes', whose masses depend strongly on the functional, and whose real carriers often hop as small polarons."}}, "run_times": {"this_property": ["r²SCAN+rVV10 single point with band energies, 6 runs (36 atoms, 30 k-points): from 6 s (bands at 1 k-point) to 65 s (bands at 320 k-points) on 16 vCPUs (Intel Xeon), summing to 3.7 min.", "BoltzTraP2, band interpolation and Boltzmann transport (36 atoms, 2 bands, 466 irreducible k-points): 5 s on 4 vCPUs (AMD EPYC).", "Together these used 59 vCPU-minutes."]}}